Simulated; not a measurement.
{"property": "how strain changes a hop's barrier", "host": "3C-SiC", "formula": "SiC", "defect": "an interstitial Cl", "symbol": "Cl_i", "method": "Plane-wave PAW DFT, in a supercell of 256 sites with one k-point away from Γ, Gaussian smearing of 0.01 eV and no symmetry, at 0 K and without vibrations, dispersion or spin–orbit coupling. The starts are the lowest form and the highest saddle of the lowest path for long-range travel that a search with elastic bands had found in r²SCAN, without strain and with an older build. r²SCAN relaxed the atoms to 0.005 eV/Å without strain, and to 0.01 at each strain of the series. The saddle, to twice those forces, came from a minimum-mode search that tested its curvature and order once but not its ends, and was mostly followed by relaxations across that mode and our own Newton steps along it. HSE06 and PBEsol each moved the atoms again, without strain. Each method has its own lattice and elastic constants, and its cutoff's middle is 450 eV in r²SCAN, 390 eV in HSE06 and 390 eV in PBEsol. Each relaxed cell was searched for lower electronic states. A strained one starts from the unstrained structure and magnetic order, so another form may come lower under strain. Dipoles come from the stress less the perfect supercell's, averaged over the defect's own symmetry. Charged formation energies have Kumagai and Oba's correction, with r²SCAN's static permittivity and its slope in the strain. Their dipoles take the band edge's own slope, in place of the program's estimated offset. A barrier is a plain difference of energies.", "known_error": "This kind missed its check against measurements. The main methods missed five measured migration volumes, all small, by 93% of their mean size on average. Only one was in a host with a gap, germanium, where r²SCAN has the right sign but over twice the size. No saddle's anisotropy was checked. A migration volume can depend on the supercell's size, mostly in oxides and Ge. In r²SCAN a larger supercell changed 13 of 77 migration volumes by over 10% and 0.5 Å³, with a median of 19% among those. Ten of them were among the 32 in oxides, and two among the five in Ge.", "definitions": "Strain and stress are positive in tension. The conventional cell's a lies along x and its b in the plane of x and y, and tensors are listed as xx, yy, zz, yz, xz and xy. The elastic dipole is minus the formation energy's slope in the strain, with the atoms' chemical potentials fixed. The relaxation volume is that energy's slope in the pressure, where 1 Å³ is 6.24 meV/GPa. It's the crystal's change of volume at a fixed number of sites. An atom's listed neighbours are only its nearest, and may leave out bonds that are over about a tenth longer. A charged defect's values depend on where its electrons go, and have the Fermi level tied to the valence band's top unless they name the conduction band. Where a strain splits either edge, dipoles and slopes take its mean. The barrier is the saddle's energy over the lowest form's, which needn't lie beside it, and leaves out the defect's formation. The migration dipole is the saddle's less the mean over the lowest form's orientations, and a positive migration volume means that pressure raises the barrier. Under biaxial strain the crystal is a film on the named plane with a free face, and under uniaxial stress a bar along the named direction with free sides, both by linear elasticity. Slopes are for the printed orientation under each equivalent plane or direction. The series takes at each sign the one that lowers the energy most, as if the defect could turn, and does so for the form and the saddle separately, so it gives the easiest copy of this hop, which needn't be enough for long-range travel. The barrier's slopes hold only while a strain splits the lowest form's orientations by less than kT.", "notes": ["Another saddle on the path lay within 0.15 eV of this one, and could become the highest under strain.", "This charge needn't be the stable one at a given Fermi level."], "host_crystal": {"space_group": "F-43m", "a_b_c_Å": {"r²SCAN": [4.357, 4.357, 4.357], "HSE06": [4.349, 4.349, 4.349], "PBEsol": [4.356, 4.356, 4.356]}, "volume_per_atom_Å3": {"r²SCAN": 10.34, "HSE06": 10.28, "PBEsol": 10.33}, "bulk_modulus_GPa": {"r²SCAN": 226, "HSE06": 232, "PBEsol": 221}, "elastic_constants_in_r²SCAN_GPa": {"C11": 413, "C12": 133, "C44": 260}, "band_gap_eV": {"r²SCAN": 1.72, "HSE06": 2.22, "PBEsol": 1.24}, "gap_under_pressure_meV_per_GPa": {"r²SCAN": -2.8, "HSE06": -2.6, "PBEsol": -4.0}}, "lowest_form": {"charge": 1, "net_spin_μB": 0, "structure_in_r²SCAN": {"point_group_within_0.04_Å": "m", "in_words": "One Cl lies between the sites, with 1 C at 1.67 Å and 1 Si at 1.95 Å. One C has 1 Cl at 1.67 Å and 3 Si at 1.84 to 1.92 Å, and lies 0.64 Å from a site of C, which in the perfect crystal has 4 neighbours at a mean 1.89 Å. The host's other largest moves are Si by 0.79 Å.", "nearest_atoms_Å": ["C 0.16 -0.58 -0.58", "Cl -0.16 0.58 0.58", "Si -1.28 -1.39 -1.39", "Si 1.07 0.85 -1.47", "Si 1.07 -1.47 0.85", "Si -1.80 1.31 1.31"]}, "Bader_charges_and_volumes_in_r²SCAN": "Cl -0.68 e and 14.1 Å³; C -1.83 e and 12.4 Å³; the perfect host's C -2.89 e and 16.4 Å³; the perfect host's Si +2.89 e and 4.2 Å³", "elastic_dipole_eV": {"r²SCAN": [28.2, 24.0, 24.0, 13.9, -13.0, -13.0], "HSE06": [27.8, 23.7, 23.7, 13.7, -13.0, -13.0], "PBEsol": [26.3, 22.3, 22.3, 12.6, -12.0, -12.0]}, "relaxation_volume_Å3": {"r²SCAN": 18.0, "HSE06": 17.3, "PBEsol": 17.1}, "relaxation_volume_with_the_Fermi_level_at_the_conduction_band_Å3": {"r²SCAN": 17.5, "HSE06": 16.9, "PBEsol": 16.5}}, "saddle": {"charge": 1, "net_spin_μB": 0, "structure_in_r²SCAN": {"point_group_within_0.04_Å": "mm2", "in_words": "One Cl lies between the sites, with 2 C at 1.92 Å and 1 Si at 1.92 Å. One Si has 2 C at 1.74 Å and 1 Cl at 1.92 Å, and lies 0.81 Å from a site of Si, which in the perfect crystal has 4 neighbours at a mean 1.89 Å. The host's other largest moves are C by 0.42 Å and C by 0.42 Å.", "nearest_atoms_Å": ["Si -0.96 0.00 0.00", "Cl 0.96 0.00 0.00", "C -1.44 1.18 -1.18", "C -1.44 -1.18 1.18", "C 1.13 -1.35 -1.35", "C 1.13 1.35 1.35"]}, "Bader_charges_and_volumes_in_r²SCAN": "Cl -0.62 e and 13.9 Å³; Si +2.81 e and 4.9 Å³", "elastic_dipole_eV": {"r²SCAN": [31.5, 24.7, 24.7, 11.5, 0.0, 0.0], "HSE06": [30.9, 24.3, 24.3, 11.0, 0.0, 0.0], "PBEsol": [29.0, 23.4, 23.4, 10.3, 0.0, 0.0]}, "relaxation_volume_Å3": {"r²SCAN": 19.1, "HSE06": 18.3, "PBEsol": 18.3}, "relaxation_volume_with_the_Fermi_level_at_the_conduction_band_Å3": {"r²SCAN": 18.6, "HSE06": 17.9, "PBEsol": 17.6}}, "hop": {"largest_moves_between_its_ends": "Si by (0.0, -0.8, -0.8) Å and Cl by (0.0, 0.6, 0.6) Å", "barrier_eV": {"r²SCAN": 1.62, "HSE06": 1.79, "PBEsol": 1.5}, "migration_dipole_eV": {"r²SCAN": [6.1, -0.7, -0.7, 11.5, 0.0, 0.0], "HSE06": [5.8, -0.8, -0.8, 11.0, 0.0, 0.0], "PBEsol": [5.4, -0.3, -0.3, 10.3, 0.0, 0.0]}, "migration_volume_Å3": {"r²SCAN": 1.1, "HSE06": 1.0, "PBEsol": 1.2}, "slopes_of_the_barrier": {"meV_per_%_of_biaxial_strain": {"(0 0 1), (0 1 0)": {"r²SCAN": -59, "HSE06": -56, "PBEsol": -53}, "(1 0 0)": {"r²SCAN": 54, "HSE06": 55, "PBEsol": 43}}, "meV_per_%_of_strain_under_uniaxial_stress": {"[1 1 0], [1 -1 0], [1 0 -1], [1 0 1]": {"r²SCAN": -31, "HSE06": -30, "PBEsol": -28}, "[0 1 1]": {"r²SCAN": -79, "HSE06": -75, "PBEsol": -74}, "[0 1 -1]": {"r²SCAN": 136, "HSE06": 133, "PBEsol": 120}}}, "classical_rates_with_an_assumed_prefactor_of_1e13_per_s": {"at_400_°C": {"log10_of_hops_per_s": {"r²SCAN": 0.9, "HSE06": -0.4, "PBEsol": 1.8}, "factor_at_1_GPa_of_pressure": {"r²SCAN": 0.89, "HSE06": 0.9, "PBEsol": 0.88}, "range_of_the_methods_in_decades": 2.1}, "at_1000_°C": {"log10_of_hops_per_s": {"r²SCAN": 6.6, "HSE06": 5.9, "PBEsol": 7.1}, "factor_at_1_GPa_of_pressure": {"r²SCAN": 0.94, "HSE06": 0.95, "PBEsol": 0.94}, "range_of_the_methods_in_decades": 1.1}}}, "agreement_of_the_methods": "Each of the defect's volumes and slopes has 3 methods. Of the 10 that aren't close to zero, they agree on every sign, and their range is a median 8% of the largest size.", "series_in_r²SCAN": {"hydrostatic_pressure": {"volume_change_%": [-1.5, 0.0, 1.5], "pressure_GPa": [3.5, 0.0, -3.29], "lowest_form": {"mean_distance_from_Cl_to_its_1_nearest_C_Å": [1.661, 1.666, 1.671]}, "saddle": {"mean_distance_from_Cl_to_its_2_nearest_C_Å": [1.905, 1.916, 1.927]}, "barrier_eV": [1.646, 1.622, 1.599]}, "biaxial_strain_on_(0 0 1)_unless_another_is_named": {"strain_%": [-2.0, -1.0, 0.0, 1.0, 2.0], "stress_GPa": [-9.86, -4.76, 0.0, 4.44, 8.59], "volume_change_per_unit_strain": 1.35, "lowest_form": {"plane": ["(1 0 0)", "(1 0 0)", null, "(0 0 1)", "(0 0 1)"], "mean_distance_from_Cl_to_its_1_nearest_C_Å": [1.656, 1.661, 1.666, 1.671, 1.675]}, "saddle": {"plane": ["(1 0 0)", "(1 0 0)", null, "(0 0 1)", "(0 0 1)"], "mean_distance_from_Cl_to_its_2_nearest_C_Å": [1.894, 1.905, 1.916, 1.925, 1.935]}, "barrier_eV": [1.609, 1.615, 1.622, 1.585, 1.545]}, "uniaxial_stress_along_[1 1 0]_unless_another_is_named": {"strain_%": [-1.0, 0.0, 1.0], "stress_GPa": [-5.02, 0.0, 4.75], "volume_change_per_unit_strain": 0.72, "lowest_form": {"direction": ["[0 1 -1]", null, "[1 -1 0]"], "mean_distance_from_Cl_to_its_1_nearest_C_Å": [1.666, 1.666, 1.669]}, "saddle": {"direction": ["[0 1 -1]", null, "[0 1 1]"], "mean_distance_from_Cl_to_its_2_nearest_C_Å": [1.916, 1.916, 1.928]}, "barrier_eV": [1.642, 1.622, 1.68]}}, "run_times": ["r²SCAN relaxation and search for lower states of the perfect supercell, in the DFT code (256 atoms): 128 s on 8 vCPUs (AMD EPYC).", "r²SCAN relaxation and search for lower states, in the DFT code (257 atoms): 197 s on 8 vCPUs (AMD EPYC).", "r²SCAN relaxations and searches for lower states under strain of the perfect supercell, in the DFT code, 6 runs (256 atoms): 194 to 463 s each on 8 vCPUs (AMD EPYC).", "r²SCAN relaxations and searches for lower states under strain, in the DFT code (257 atoms): 908 s on 8 vCPUs (AMD EPYC).", "r²SCAN saddle search and search for lower states, in the DFT code (257 atoms): 688 s on 8 vCPUs (AMD EPYC).", "r²SCAN saddle searches and searches for lower states under strain, in the DFT code (257 atoms): 956 s on 8 vCPUs (AMD EPYC).", "HSE06 relaxation and search for lower states of the perfect supercell, in the DFT code (256 atoms): 32 s on one H200.", "HSE06 relaxation and search for lower states, in the DFT code (257 atoms): 25 s on one H200.", "HSE06 saddle search and search for lower states, in the DFT code (257 atoms): 29 s on one H200.", "PBEsol relaxation and search for lower states of the perfect supercell, in the DFT code (256 atoms): 73 s on 8 vCPUs (AMD EPYC).", "PBEsol relaxation and search for lower states, in the DFT code (257 atoms): 93 s on 8 vCPUs (AMD EPYC).", "PBEsol saddle search and search for lower states, in the DFT code (257 atoms): 73 s on 8 vCPUs (AMD EPYC)."]}